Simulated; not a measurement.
{"formula": "Np(BH4)4", "space_group": "P4_2/nmc", "property": "Mössbauer parameters", "of": {"nucleus": "237Np"}, "method": {"name": "r²SCAN+rVV10", "program": "dft", "known_error": "In our tests its isomer shifts missed 6 measured ones by 6 mm/s on average, of a range of 92."}, "notes": ["The parameters are for atoms at rest. They are calculated with harder PAW data than usual. Velocities are for the γ ray of 59.54 keV. The coupling is eQVzz, for the ground level's tabulated quadrupole moment Q of +3886 mb (Stone, IAEA, INDC(NDS)-0833, 2021).", "The isomer shift is against NpAl₂, from the density at the nucleus by a straight line that is fitted to the measured shifts of 6 sites. So few sites, of which only one is in a metal, make the known error itself unsure. The one of Np(VI) was missed by 16 mm/s when it was left out of the fit. We haven't compared this nucleus's calculated couplings with measured ones.", "Spin–orbit coupling is left out, which can move the gradients at and beside Np. In our tests it moved some heavy elements' by next to nothing, and Bi's in Bi₂Se₃ by over half.", "The gradients are those of the magnetic state, whose order, uneven filling of the orbitals or slight distortion can give a site a gradient or an asymmetry that the structure's symmetry forbids.", "The remaining notes are on the crystal's structure and ground state.", "A partly filled 5f shell has several states in r²SCAN, and a calculation can end in one that is up to 0.1 eV per atom above the lowest, with another gap and another ranking of the magnetic orders.", "The ground state's moments on neptunium are the spins alone, without the orbital moments that spin–orbit coupling brings. The real moments on neptunium, and their order, may be quite different, or they may vanish.", "r²SCAN puts the filled 5f levels of neptunium too high and the empty ones too low, so the real gap may be much wider than r²SCAN's.", "r²SCAN+rVV10 can choose the wrong magnetic order, or give one to a crystal that really has none."], "caution": "The crystal's structure or ground state is in some doubt; see the notes after the results.", "structure": {"origin_choice": 2, "cell": {"a": 8.391, "c": 5.905}, "sites": [["Np", "2a", 0.75, 0.25, 0.75], ["B", "8g", 0.25, 0.5154, 0.0009], ["H", "8g", 0.25, 0.0171, 0.2077], ["H", "8g", 0.25, 0.0972, 0.8788], ["H", "16h", 0.1059, 0.6326, 0.5242]], "relaxed_in": "r²SCAN+rVV10", "starting_structure": "a measured one from the Crystallography Open Database"}, "values": {"sites": {"Np": {"isomer_shift_mm_per_s": -8, "quadrupole_coupling_mm_per_s": null}}}, "ground_state": {"method": "r²SCAN+rVV10", "program": "dft", "energy_above_hull_meV_per_atom": 51, "magnetic_order": "ferromagnetic", "kind_of_order_is_decided_in_this_method": false}, "notes_on_the_results": {"notes": ["At Np the calculation gives a quadrupole coupling eQVzz of +33.30 mm/s, from Vzz = +17.0 at right angles to c and η = 0.25, with Vzz in 10²¹ V/m².", "No quadrupole coupling is given as a value, since the f shell may be partly filled, and this calculation can't be relied on for which of its orbitals are filled.", "No hyperfine field is given, since at Np it usually comes mostly from the 5f electrons' orbital moment, which needs spin–orbit coupling.", "The remaining notes are on the crystal's structure and ground state.", "Its volume ends 6% smaller than in the measured structure from which it began. The calculation leaves out thermal and zero-point expansion.", "The magnetic order is undecided, since the lowest states are too close to rank with confidence.", "A distortion to a lower symmetry strains the crystal by up to 2.1% and shifts atoms by up to 0.06 Å, which is averaged out in the structure that is given."]}, "run_times": {"this_property": ["r²SCAN+rVV10 single point with electric field gradients (84 atoms, 60 k-points, spin-polarised, 800 eV cutoff): 2.9 min on 16 vCPUs (AMD EPYC)."]}}